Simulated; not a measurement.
{"formula": "MgPd14Cu", "space_group": "Amm2", "property": "orbital make-up of the electronic states", "method": {"name": "r²SCAN, with Löwdin's projections of the states", "program": "our DFT code", "known_error": "In our tests on 61 crystals, our DFT code and VASP agreed within 0.05 eV on a centre and 1 point on a share nine times in ten, but another choice of orbitals often changes a share by 10 to 60% of itself, and typically moves a centre by 0.1 eV, or by 0.3 for an early metal's d and 0.7 for a metal's p."}, "notes": ["Our DFT code projects the states on free atoms' orbitals, made orthogonal by Löwdin's method, and our own script averages over energy, so counts and shares are approximate.", "A shell's centre is the mean energy of the middle 80% of its filled states, over all its element's atoms, and its marks are the means around their 10% and 90% points. Its count includes its share of the bonds, so a formally empty shell has one too.", "Energies are from the Fermi level, and states are counted down to −12 eV. A shell may have gaps between its marks, so its centre is a mean and needn't be a level. Weight in a distant band can pull a mark far out, and the centre too.", "Densities of states are of both spins, and are converged to about 5%, except beside narrow peaks and in dips. Those at the Fermi level are averaged over about 0.1 eV, so beside a steep edge they take in its tail.", "The rest of the states lies in shells that aren't named, such as most elements' outer s, or in no orbital, as between the atoms. Most metals' empty p shells aren't projected on, so their neighbours' counts and shares take in part of that weight."], "caution": "The crystal's structure or ground state is in some doubt; see the notes after the results.", "values": {"filled_shells": {"Pd 4d": {"electrons_per_atom": 9.3, "centre_eV": -2.56, "lower_mark_eV": -4.6, "upper_mark_eV": -0.5}, "Cu 3d": {"electrons_per_atom": 9.8, "centre_eV": -2.03, "lower_mark_eV": -3.5, "upper_mark_eV": -0.8}}, "states_at_the_fermi_level_per_eV_per_atom": 1.04, "mean_states_per_eV_per_atom_in_ranges_from_the_fermi_level": {"−1.5 to 0 eV": 1.71, "−0.3 to 0 eV": 1.43, "0 to 0.3 eV": 0.93, "0 to 1.5 eV": 0.4}, "shares_at_the_fermi_level_percent": {"Pd 4d": 91, "Cu 3d": 1, "the rest": 8}, "states_at_the_fermi_level_per_eV_per_atom_of_its_element": {"Pd 4d": 1.08, "Cu 3d": 0.21}}, "structure": {"cell": {"a": 9.036, "b": 5.523, "c": 9.503}, "sites": [["Mg", "2a", 0, 0, 0], ["Pd", "2b", 0.5, 0, 0.1664], ["Pd", "2b", 0.5, 0, 0.6659], ["Pd", "4c", 0.2455, 0, 0.3342], ["Pd", "4c", 0.2491, 0, 0.8333], ["Pd", "4d", 0, 0.2498, 0.7506], ["Pd", "4e", 0.5, 0.2495, 0.4165], ["Pd", "8f", 0.2444, 0.2487, 0.582], ["Cu", "2a", 0, 0, 0.5]], "relaxed_in": "r²SCAN", "starting_structure": "a calculated one from the Alexandria database"}, "ground_state": {"method": "r²SCAN", "program": "our DFT code", "energy_above_hull_meV_per_atom": 27, "magnetic_order": "ferromagnetic", "kind_of_order_is_decided_in_this_method": false}, "notes_on_the_results": {"notes": ["Within 1.5 eV of the Fermi level the density of states, per eV and atom and averaged over about 0.1 eV, is highest (1.92) at −0.50 eV. Within 1.5 eV of the Fermi level it is lowest (0.23) at +0.95 eV.", "The remaining notes are on the crystal's structure and ground state.", "The magnetic order is undecided, since the lowest states are too close to rank with confidence. DFT often gives a metal weak moments that the real one lacks, so this one's may not be real."]}, "run_times": {"this_property": ["Our DFT code, r²SCAN single point with density of states (16 atoms, 256 k-points, 1,568-point k-mesh for the density of states, spin-polarised): 7.0 min on 16 vCPUs (Intel Xeon)."]}}